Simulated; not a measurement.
{"formula": "Cs3Sr2PaSe6", "space_group": "C2/m", "property": "orbital make-up of the electronic states", "method": {"name": "r²SCAN+rVV10, with Löwdin's projections of the states", "program": "our DFT code", "known_error": "In our tests on 61 crystals, our DFT code and VASP agreed within 0.05 eV on a centre and 1 point on a share nine times in ten, but another choice of orbitals often changes a share by 10 to 60% of itself, and typically moves a centre by 0.1 eV, or by 0.3 for an early metal's d and 0.7 for a metal's p."}, "notes": ["Our DFT code projects the states on free atoms' orbitals, made orthogonal by Löwdin's method, and our own script averages over energy, so counts and shares are approximate.", "A shell's centre is the mean energy of the middle 80% of its filled states, over all its element's atoms, and its marks are the means around their 10% and 90% points. Its count includes its share of the bonds, so a formally empty shell has one too.", "Energies are from the valence-band top, and states are counted down to −12 eV, or −17 for Cs 5p, Pa 6d and Se 4p. A shell may have gaps between its marks, so its centre is a mean and needn't be a level. Weight in a distant band can pull a mark far out, and the centre too.", "In reality the 5f states of Pa are much changed by spin–orbit coupling and by correlation, which are left out, so their figures are only a rough guide.", "The shares of the highest filled and the lowest empty state are means over any states that are degenerate with them. Those within 0.3 eV can differ, since a flatter band nearby can outweigh that state.", "The rest of the states lies in shells that aren't named, such as most elements' outer s, or in no orbital, as between the atoms. Most metals' empty p shells aren't projected on, so their neighbours' counts and shares take in part of that weight.", "The empty d shell of Sr is projected on for the shares, and not for the counts.", "The empty d shell of Cs isn't projected on, so the other atoms' shares take in part of that weight.", "The d shells of Sr and Pa are wide enough to take in part of the neighbours' states, so their weight in the filled states can be too high.", "These states are calculated without spin–orbit coupling, which would split Cs 5p and Se 4p.", "The remaining notes are on the crystal's structure and ground state.", "Few compounds of Pa have been made, so a missing competing phase is likelier than usual.", "The gap in r²SCAN+rVV10 is typically 20 to 30% too narrow, by our tests.", "With spin–orbit coupling a gap in r²SCAN+rVV10 is usually too narrow, so it needn't be nearer the real one than the gap without."], "values": {"filled_shells": {"Cs 5p": {"electrons_per_atom": 6.0, "centre_eV": -7.88, "lower_mark_eV": -8.2, "upper_mark_eV": -7.7}, "Pa 6d": {"electrons_per_atom": 2.8, "centre_eV": null, "lower_mark_eV": null, "upper_mark_eV": -1.3}, "Pa 5f": {"electrons_per_atom": 1.7, "centre_eV": -0.57, "lower_mark_eV": -1.7, "upper_mark_eV": -0.3}, "Se 4p": {"electrons_per_atom": 5.0, "centre_eV": -1.0, "lower_mark_eV": -2.0, "upper_mark_eV": -0.2}}, "shares_within_0.3_eV_of_the_valence_band_top_percent": {"Se 4p": 88, "Sr 4d": 4, "Pa 5f": 4, "the rest": 3}, "shares_within_0.3_eV_of_the_conduction_band_bottom_percent": {"Pa 5f": 93, "Se 4p": 4, "Sr 4d": 2, "the rest": 2}, "shares_of_the_highest_filled_state_percent": {"Se 4p": 95, "Sr 4d": 1, "the rest": 3}, "shares_of_the_lowest_empty_state_percent": {"Pa 5f": 97, "Sr 4d": 2, "the rest": 1}}, "structure": {"cell": {"a": 7.664, "b": 13.236, "c": 8.65, "beta": 107.01}, "sites": [["Cs", "2a", 0, 0, 0], ["Cs", "4g", 0, 0.3236, 0], ["Sr", "4h", 0, 0.1656, 0.5], ["Pa", "2d", 0, 0.5, 0.5], ["Se", "4i", 0.2643, 0, 0.6955], ["Se", "8j", 0.2146, 0.3487, 0.6905]], "relaxed_in": "r²SCAN+rVV10", "starting_structure": "a calculated one from the Alexandria database"}, "ground_state": {"method": "r²SCAN+rVV10", "program": "our DFT code", "energy_above_hull_meV_per_atom": 0, "magnetic_order": "none"}, "notes_on_the_results": {"notes": ["Part of Pa 6d lies far down, among the s bands, which pull its lower mark down to −11.2 eV, and can pull its centre too, which comes out at −3.10 eV, so neither is given as a value.", "The highest energy at which Cs 5p holds most of the states is −7.63 eV, and the next band begins 5.20 eV above that."]}, "run_times": {"this_property": ["Our DFT code, r²SCAN+rVV10 single point with density of states, 2 runs (12 atoms, 48 k-points, 567-point k-mesh for the density of states): 31 to 41 s each on 16 vCPUs (AMD EPYC).", "Of these, the runs added for the analysis of the shells (methods run: r²SCAN+rVV10) used 11 vCPU-minutes.", "Of these, the runs added for the analysis of the band edges (methods run: r²SCAN+rVV10) used 8.3 vCPU-minutes.", "A calculation may also rest on runs that weren't added for it."]}}